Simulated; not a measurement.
{"formula": "Rb2SrPbBr6", "space_group": "P2_1/c", "property": "orbital make-up of the electronic states", "method": {"name": "r²SCAN+rVV10, with Löwdin's projections of the states", "program": "our DFT code", "known_error": "In our tests on 61 crystals, our DFT code and VASP agreed within 0.05 eV on a centre and 1 point on a share nine times in ten, but another choice of orbitals often changes a share by 10 to 60% of itself, and typically moves a centre by 0.1 eV, or by 0.3 for an early metal's d and 0.7 for a metal's p."}, "notes": ["Our DFT code projects the states on free atoms' orbitals, made orthogonal by Löwdin's method, and our own script averages over energy, so counts and shares are approximate.", "A shell's centre is the mean energy of the middle 80% of its filled states, over all its element's atoms, and its marks are the means around their 10% and 90% points. Its count includes its share of the bonds, so a formally empty shell has one too.", "Energies are from the valence-band top, and states are counted down to −17 eV. A shell may have gaps between its marks, so its centre is a mean and needn't be a level. Weight in a distant band can pull a mark far out, and the centre too.", "The shares of the highest filled and the lowest empty state are means over any states that are degenerate with them. Those within 0.3 eV can differ, since a flatter band nearby can outweigh that state.", "The rest of the states lies in shells that aren't named, such as most elements' outer s, or in no orbital, as between the atoms. Most metals' empty p shells aren't projected on, so their neighbours' counts and shares take in part of that weight.", "The empty d shell of Sr is projected on for the shares, and not for the counts.", "The d shell of Sr is wide enough to take in part of the neighbours' states, so its weight in the filled states can be too high.", "These states are calculated without spin–orbit coupling, which would split Br 4p, Pb 6p and Rb 4p.", "The remaining notes are on the crystal's structure and ground state.", "Without spin–orbit coupling, the gap in r²SCAN+rVV10 of a halide of Tl or Pb is typically about 10% too narrow.", "With spin–orbit coupling a gap in r²SCAN+rVV10 is usually too narrow, so it needn't be nearer the real one than the gap without."], "values": {"filled_shells": {"Rb 4p": {"electrons_per_atom": 6.0, "centre_eV": -9.25, "lower_mark_eV": -9.3, "upper_mark_eV": -9.2}, "Pb 6s": {"electrons_per_atom": 2.0, "centre_eV": -6.07, "lower_mark_eV": -7.4, "upper_mark_eV": -0.2}, "Pb 6p": {"electrons_per_atom": 1.4, "centre_eV": null, "lower_mark_eV": null, "upper_mark_eV": -2.0}, "Br 4p": {"electrons_per_atom": 5.7, "centre_eV": -1.24, "lower_mark_eV": -2.3, "upper_mark_eV": -0.6}}, "shares_within_0.3_eV_of_the_valence_band_top_percent": {"Br 4p": 80, "Pb 6s": 16, "Sr 4d": 2, "the rest": 2}, "shares_within_0.3_eV_of_the_conduction_band_bottom_percent": {"Pb 6p": 61, "Br 4p": 11, "Sr 4d": 9, "the rest": 19}, "shares_of_the_highest_filled_state_percent": {"Br 4p": 81, "Pb 6s": 18, "the rest": 1}, "shares_of_the_lowest_empty_state_percent": {"Pb 6p": 62, "Sr 4d": 8, "Br 4p": 7, "the rest": 23}}, "structure": {"cell": {"a": 7.717, "b": 8.438, "c": 13.708, "beta": 123.76}, "sites": [["Rb", "4e", 0.2862, 0.0896, 0.7508], ["Sr", "2a", 0, 0, 0], ["Pb", "2d", 0.5, 0, 0.5], ["Br", "4e", 0.1341, 0.032, 0.251], ["Br", "4e", 0.2365, 0.6906, 0.0569], ["Br", "4e", 0.3772, 0.1906, 0.0564]], "relaxed_in": "r²SCAN+rVV10", "starting_structure": "a calculated one from the Alexandria database"}, "ground_state": {"method": "r²SCAN+rVV10", "program": "our DFT code", "energy_above_hull_meV_per_atom": 27, "magnetic_order": "none"}, "notes_on_the_results": {"notes": ["Part of Pb 6p lies far down, among the s bands, which pull its lower mark down to −13.4 eV, and can pull its centre too, which comes out at −3.64 eV, so neither is given as a value.", "The highest energy at which Rb 4p holds most of the states is −9.18 eV, and the next band begins 2.30 eV above that."]}, "run_times": {"this_property": ["Our DFT code, r²SCAN+rVV10 single point with density of states, 2 runs (20 atoms, 36 k-points, 245-point k-mesh for the density of states): 97 s to 1.9 min each on 16 vCPUs (Intel Xeon).", "Of these, the runs added for the analysis of the shells (methods run: r²SCAN+rVV10) used 31 vCPU-minutes.", "Of these, the runs added for the analysis of the band edges (methods run: r²SCAN+rVV10) used 26 vCPU-minutes.", "A calculation may also rest on runs that weren't added for it."]}}